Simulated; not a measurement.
{"formula": "Cs2KRuCl6", "space_group": "Fm-3m", "property": "Bader charges", "method": {"name": "r²SCAN+rVV10, with Bader's analysis of the density", "program": "our DFT code", "known_error": "In our tests on over 100 crystals, our DFT code's and VASP's mean charges of an element differed by 0.01 e in the median, and by about 0.3 e at most, in perchlorates, where our DFT code's match a calculation with all the electrons."}, "notes": ["A Bader charge is not an oxidation state: in a salt it's usually smaller, and in an alloy it also counts how the atoms share the space.", "Our own script averages the atoms' charges, and gives any maximum of the density on a bond between two like atoms of a non-metal or metalloid to those atoms.", "The remaining notes are on the crystal's structure and ground state.", "Without a U, the gap in r²SCAN+rVV10 of a compound with moments on an open d shell can be several times too narrow.", "r²SCAN+rVV10 can choose the wrong magnetic order, or give one to a crystal that really has none."], "caution": "Some of these results are doubtful; see the notes after them.", "structure": {"cell": {"a": 10.57}, "sites": [["Cs", "8c", 0.25, 0.25, 0.25], ["K", "4a", 0, 0, 0], ["Ru", "4b", 0.5, 0.5, 0.5], ["Cl", "24e", 0.2761, 0, 0]], "relaxed_in": "r²SCAN+rVV10", "starting_structure": "a calculated one from the Alexandria database"}, "values": {"mean_charges_e": null}, "ground_state": {"method": "r²SCAN+rVV10", "program": "our DFT code", "energy_above_hull_meV_per_atom": 11, "magnetic_order": "ferromagnetic", "kind_of_order_is_decided_in_this_method": false}, "notes_on_the_results": {"notes": ["A run for this analysis departs from the ground state's: a moment differs by 1.47 μB. So one of the two isn't converged, or they are in different states. For that reason its figures, which follow, don't count as the crystal's values.", "Bader charges, in e, as each element's mean: Cs +0.88, K +0.84, Ru +1.24 and Cl −0.64.", "The atoms' regions have mean volumes, in Å³, of: Cs 38.6, K 18.7, Ru 13.3 and Cl 31.0.", "The remaining notes are on the crystal's structure and ground state.", "A distortion to a lower symmetry shifts atoms by up to 0.01 Å, which is averaged out in the structure that is given.", "The ground state leaves out spin–orbit coupling, which is strong on Ru, and can change or remove the moments, and with them the order and any gap."]}, "run_times": {"this_property": ["Our DFT code, r²SCAN+rVV10 single point with Bader charges, with its SCF unconverged (40 atoms, 64 k-points, spin-polarised): 15 min on 16 vCPUs (Intel Xeon).", "Our DFT code, r²SCAN+rVV10 single point with Bader charges (40 atoms, 64 k-points, spin-polarised): 18 min on 32 vCPUs (Intel Xeon).", "Together these used 14 vCPU-hours."]}}